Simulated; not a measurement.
{"formula": "Ta3Mo2", "space_group": "I4/mmm", "property": "plasma frequency and Fermi velocity", "method": {"name": "r²SCAN", "program": "The DFT code and BoltzTraP2 26.3.1", "known_error": "In our tests on 28 metals, its plasma frequencies missed the measured ones by 13% in the median and were mostly too high, most of all in the magnets Fe and FeSn, at 1.7 and 2.6 times the measured."}, "notes": ["BoltzTraP2 interpolated the bands from 528 irreducible k-points. The sums over the Fermi surface are at 300 K, without spin–orbit coupling. The plasma frequency is Drude's, unscreened. All electrons are taken to have one mean free path λ, which isn't calculated. Correlations that make electrons heavier are left out."], "values": {"plasma_frequency_eV": 7.04, "rms_fermi_velocity_1e5_m_per_s": 6.09, "resistivity_times_mean_free_path_1e-16_ohm_m2": 6.85, "lowest_plasma_frequency_eV": 6.12, "highest_plasma_frequency_eV": 7.46, "resistivity_times_mean_free_path_along_best_axis_1e-16_ohm_m2": 6.01, "resistivity_times_mean_free_path_along_worst_axis_1e-16_ohm_m2": 9.53}, "structure": {"cell": {"a": 3.229, "c": 16.2}, "sites": [["Ta", "2a", 0, 0, 0], ["Ta", "4e", 0, 0, 0.1953], ["Mo", "4e", 0, 0, 0.4]], "relaxed_in": "r²SCAN", "starting_structure": "a calculated one from the Alexandria database"}, "ground_state": {"method": "r²SCAN", "program": "dft", "energy_above_hull_meV_per_atom": 1, "magnetic_order": "none"}, "notes_on_the_results": {"notes": ["The plasma frequency is 7.46 eV in the ab plane and 6.12 along c, with a root mean square of 7.04. On their own k-mesh, these sums have 0.86 states per eV and atom at the Fermi level.", "The resistivity times λ is 6.01 × 10⁻¹⁶ Ω m² in the ab plane and 9.53 along c, with a harmonic mean of 6.85."]}, "run_times": {"this_property": ["r²SCAN single point with band energies, 4 runs (5 atoms, 576 k-points): from 8 s (bands at 244 k-points) to 16 s (bands at 320 k-points) on 4 vCPUs (AMD EPYC), summing to 43 s.", "r²SCAN single point with band energies (5 atoms, 576 k-points, bands at 528 k-points): 7 s on 16 vCPUs (AMD EPYC).", "BoltzTraP2, band interpolation and Boltzmann transport, 3 runs (5 atoms, 8 bands): from 9 s (87 irreducible k-points) to 9 s (528 irreducible k-points) on 4 vCPUs (AMD EPYC), summing to 27 s.", "Together these used 6.5 vCPU-minutes."]}}